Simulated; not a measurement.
{"formula": "Mg2ZrTiN4", "space_group": "P2/m", "property": "large polarons", "method": {"name": "r²SCAN, by Fröhlich's model and Feynman's solution of it, from the band masses, the Born charges and the vibrations at Γ", "program": "dft", "known_error": "In our tests on six simple semiconductors and halides, the electrons' coupling lay within 20% of the value that follows from measurements in five (listed by Devreese, arXiv:cond-mat/0004497) and was half of it in CuCl (whose measured phonon we took from memory), and holes, edges of d or f bands and compounds of Pb, Bi or Po weren't tested."}, "caution": "Some of these results are doubtful; see the notes after them.", "structure": {"cell": {"a": 5.369, "b": 3.12, "c": 5.392, "beta": 109.52}, "sites": [["Mg", "1a", 0, 0, 0], ["Mg", "1f", 0, 0.5, 0.5], ["Zr", "1e", 0.5, 0.5, 0], ["Ti", "1g", 0.5, 0, 0.5], ["N", "2m", 0.2637, 0, 0.7444], ["N", "2n", 0.2678, 0.5, 0.2653]], "relaxed_in": "r²SCAN", "starting_structure": "a calculated one from the Alexandria database"}, "values": {"electron_frohlich_coupling": null, "electron_polaron_binding_meV": null, "electron_polaron_mass_m_e": null, "hole_frohlich_coupling": null, "hole_polaron_binding_meV": null, "hole_polaron_mass_m_e": null, "mean_longitudinal_polar_phonon_meV": null}, "ground_state": {"method": "r²SCAN", "program": "dft", "energy_above_hull_meV_per_atom": 39, "magnetic_order": "none"}, "notes_on_the_results": {"notes": ["A vibration at Γ is imaginary, at 190i cm⁻¹, so the crystal would distort. That vibration's kinetic energy is 62% Ti and 34% N. The model can't be solved with that vibration. ε∞, which doesn't depend on the vibrations, is 8.94.", "The remaining notes are on the crystal's structure and ground state.", "At its size, the gap in r²SCAN is typically 20 to 40% too narrow, by our tests, and can be under half the real one."]}, "run_times": {"this_property": ["r²SCAN DFPT Γ-point phonons, permittivity and Born charges with their ground state (8 atoms, 250 k-points, further k-points of its own for the field's response): 73 s on 16 vCPUs (Intel Xeon).", "r²SCAN single point with band energies, 6 runs (8 atoms, 250 k-points): from 11 s (bands at 15 k-points) to 16 s (bands at 105 k-points) on 4 vCPUs (Intel Xeon), summing to 74 s.", "Together these used 24 vCPU-minutes."]}}